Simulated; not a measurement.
{"formula": "Cu4ScSe4", "space_group": "I-42m", "property": "electric field gradients and quadrupole couplings", "method": {"name": "r²SCAN", "program": "dft", "known_error": "In our tests on 74 crystals, 83 quadrupole couplings of various elements lay typically 10% from the measured ones, and within 25% four times in five, though small ones can be far off."}, "notes": ["The gradients are for atoms at rest. Vzz is the tensor's principal value of largest size. A coupling is the size of eQVzz/h, for the isotope's tabulated quadrupole moment Q (Stone, IAEA, INDC(NDS)-0833, 2021). A site's number counts its element's sites in the structure's order."], "caution": "Some of these results are doubtful; see the notes after them.", "values": {"sites": {"Cu1": {"Vzz_1e21_V_per_m2": 1.12, "asymmetry": 0.12, "Vzz_axis": "at right angles to c", "isotope": "63Cu", "quadrupole_coupling_size_MHz": 5.95, "highest_NQR_line_MHz": 2.98}, "Cu2": {"Vzz_1e21_V_per_m2": 0.77, "asymmetry": 0.69, "Vzz_axis": "along c", "isotope": "63Cu", "quadrupole_coupling_size_MHz": 4.08, "highest_NQR_line_MHz": 2.19}, "Sc": {"Vzz_1e21_V_per_m2": -0.11, "asymmetry": 0.0, "isotope": "45Sc", "quadrupole_coupling_size_MHz": 0.611, "highest_NQR_line_MHz": 0.131}, "Se": {"Vzz_1e21_V_per_m2": -4.88, "asymmetry": 0.03}}}, "structure": {"cell": {"a": 5.667, "c": 11.398}, "sites": [["Cu", "4c", 0, 0.5, 0], ["Cu", "4e", 0, 0, 0.2459], ["Sc", "2a", 0, 0, 0], ["Se", "8i", 0.2418, 0.2418, 0.3718]], "relaxed_in": "r²SCAN", "starting_structure": "a calculated one from the Alexandria database"}, "ground_state": {"method": "r²SCAN", "program": "dft", "energy_above_hull_meV_per_atom": 85, "magnetic_order": "none"}, "notes_on_the_results": {"notes": ["By Löwdin's projections, Cu1's d orbitals hold 9.74 electrons, and dxy + dx²−y² − (dxz + dyz)/2 − dz² is +0.03, with z along the axis of Vzz; Cu2's d orbitals hold 9.75 electrons, and dxy + dx²−y² − (dxz + dyz)/2 − dz² is +0.02, with z along the axis of Vzz. These counts move charge from anions to cations, so they compare only between sites with like neighbours, and to about 0.03 electron. A positive imbalance makes Vzz more positive, but uneven p orbitals, which aren't counted, often outweigh it.", "At Sc and Se, a coarser mesh of k-points may change the gradient by up to a quarter, or by 0.04 × 10²¹ V/m² where it is small."]}, "run_times": {"this_property": ["r²SCAN single point with electric field gradients (9 atoms, 2,000 k-points): 19 s on 16 vCPUs (AMD EPYC).", "r²SCAN single point with electric field gradients (9 atoms, 1,024 k-points): 85 s on 4 vCPUs (Intel Xeon).", "r²SCAN single point (9 atoms, 432 k-points): 67 s on 4 vCPUs (Intel Xeon).", "Together these used 15 vCPU-minutes."]}}